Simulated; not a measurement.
{"formula": "CoCr2Ti3(PO4)6", "space_group": "P1", "property": "orbital make-up of the electronic states", "method": {"name": "r²SCAN+U (U = 2.3 eV on Co, 1 eV on Cr and 1.4 eV on Ti), with Löwdin's projections of the states", "program": "our DFT code", "known_error": "In our tests on eleven compounds of Cr to Ni, VASP's U, which acts on other orbitals than our DFT code's, gave the d states 1 to 9 points more of the valence edge, in one made the lowest empty state another band's, and moved the d states' centre up by up to 0.4 eV and the anion's p down by up to 0.6 in the five where those were compared, while another choice of orbitals often changes a share by 10 to 60% of itself."}, "notes": ["Our DFT code projects the states on free atoms' orbitals, made orthogonal by Löwdin's method, and our own script averages over energy, so counts and shares are approximate.", "A shell's centre is the mean energy of the middle 80% of its filled states, over all its element's atoms, and its marks are the means around their 10% and 90% points. Its count includes its share of the bonds, so a formally empty shell has one too.", "What a shell has below the lowest energy that is counted, as in the 2s bands of N, O and F, is left out, so its count can be short.", "Energies are from the valence-band top, and states are counted down to −12 eV. A shell may have gaps between its marks, so its centre is a mean and needn't be a level. Weight in a distant band can pull a mark far out, and the centre too.", "The U lowers the filled states of the shell that it acts on and raises the empty ones, so these figures depend on its size.", "The shares of the highest filled and the lowest empty state are means over any states that are degenerate with them. Those within 0.3 eV can differ, since a flatter band nearby can outweigh that state.", "The rest of the states lies in shells that aren't named, such as most elements' outer s, or in no orbital, as between the atoms. Most metals' empty p shells aren't projected on, so their neighbours' counts and shares take in part of that weight.", "The remaining notes are on the crystal's structure and ground state.", "In our tests on oxides, the gap in r²SCAN with a U missed measured ones by 0.5 eV on average, and was about as often too wide as too narrow.", "r²SCAN+U can choose the wrong magnetic order, or give one to a crystal that really has none.", "With a U, an order of the d orbitals can distort a crystal far more than it really does."], "caution": "The crystal's structure or ground state is in some doubt; see the notes after the results.", "structure": {"cell": {"a": 8.443, "b": 8.448, "c": 8.578, "alpha": 91.7, "beta": 118.22, "gamma": 119.2}, "sites": [["Co", "1a", 0, 0, 0], ["Cr", "1a", 0.2796, 0.86, 0.1354], ["Cr", "1a", 0.2815, 0.3607, 0.6402], ["Ti", "1a", 0.5753, 0.7194, 0.286], ["Ti", "1a", 0.5804, 0.216, 0.7891], ["Ti", "1a", 0.993, 0.5057, 0.4935], ["P", "1a", 0.0803, 0.4114, 0.1771], ["P", "1a", 0.0811, 0.906, 0.3957], ["P", "1a", 0.4945, 0.813, 0.8916], ["P", "1a", 0.4981, 0.3115, 0.1043], ["P", "1a", 0.7689, 0.6048, 0.6753], ["P", "1a", 0.8038, 0.1118, 0.6053], ["O", "1a", 0.0972, 0.7533, 0.4806], ["O", "1a", 0.1101, 0.2555, 0.1523], ["O", "1a", 0.11, 0.4502, 0.3688], ["O", "1a", 0.115, 0.8999, 0.2376], ["O", "1a", 0.2551, 0.1044, 0.5557], ["O", "1a", 0.2555, 0.6092, 0.1872], ["O", "1a", 0.3009, 0.6163, 0.7283], ["O", "1a", 0.335, 0.1209, 0.1026], ["O", "1a", 0.4627, 0.8123, 0.0563], ["O", "1a", 0.468, 0.2913, 0.9119], ["O", "1a", 0.4783, 0.4776, 0.1446], ["O", "1a", 0.4824, 0.9786, 0.827], ["O", "1a", 0.5896, 0.4448, 0.6965], ["O", "1a", 0.6212, 0.9462, 0.4141], ["O", "1a", 0.6502, 0.6624, 0.5128], ["O", "1a", 0.6804, 0.1757, 0.6477], ["O", "1a", 0.7014, 0.8352, 0.9469], ["O", "1a", 0.728, 0.3704, 0.2571], ["O", "1a", 0.8555, 0.8635, 0.3279], ["O", "1a", 0.8579, 0.3655, 0.0139], ["O", "1a", 0.8637, 0.5192, 0.6151], ["O", "1a", 0.9319, 0.0641, 0.7598], ["O", "1a", 0.9557, 0.7648, 0.8602], ["O", "1a", 0.9659, 0.272, 0.5666]], "relaxed_in": "r²SCAN+U (U = 2.3 eV on Co, 1 eV on Cr and 1.4 eV on Ti)", "starting_structure": "a calculated one from the Materials Project"}, "values": {"filled_shells": {"Co 3d": {"electrons_per_atom": 7.2, "centre_eV": -3.27, "lower_mark_eV": -6.6, "upper_mark_eV": -1.2}, "Cr 3d": {"electrons_per_atom": 4.3, "centre_eV": -2.0, "lower_mark_eV": -5.9, "upper_mark_eV": -0.4}, "Ti 3d": {"electrons_per_atom": 1.9, "centre_eV": -6.46, "lower_mark_eV": -9.7, "upper_mark_eV": -3.6}, "P 3p": {"electrons_per_atom": 1.0, "centre_eV": -7.67, "lower_mark_eV": -8.9, "upper_mark_eV": -4.6}, "O 2p": {"electrons_per_atom": 5.0, "centre_eV": -5.46, "lower_mark_eV": -9.1, "upper_mark_eV": -3.0}}, "shares_within_0.3_eV_of_the_valence_band_top_percent": {"Cr 3d": 75, "O 2p": 13, "Ti 3d": 3, "P 3p": 1, "the rest": 7}, "shares_within_0.3_eV_of_the_conduction_band_bottom_percent": {"Ti 3d": 82, "O 2p": 11, "P 3p": 2, "Cr 3d": 1, "the rest": 4}, "shares_of_the_highest_filled_state_percent": {"Cr 3d": 75, "O 2p": 15, "Ti 3d": 1, "P 3p": 1, "the rest": 7}, "shares_of_the_lowest_empty_state_percent": {"Ti 3d": 85, "O 2p": 8, "P 3p": 1, "Cr 3d": 1, "the rest": 5}, "other_spins_edge_below_the_valence_band_top_eV": 1.14, "other_spins_edge_above_the_conduction_band_bottom_eV": 0.02, "top_and_bottom_have_opposite_spins": false}, "ground_state": {"method": "r²SCAN+U", "program": "our DFT code", "energy_above_hull_meV_per_atom": 51, "magnetic_order": "ferromagnetic", "kind_of_order_is_decided_in_this_method": false}, "notes_on_the_results": {"notes": ["The remaining notes are on the crystal's structure and ground state.", "The crystal's relaxation began in space group R3 with 36 atoms in the primitive cell, and didn't keep that symmetry.", "The lowest calculated mixture of competing phases rests on the fitted energy of Co, with which that metal's compounds are usually off by 0.1 eV for each of its atoms, and seldom by over 0.3. Alloys and other metal-rich compounds of Co are left out in r²SCAN+U, and one of them might lower the mixture.", "The magnetic order is undecided, since the lowest states are too close to rank with confidence.", "The electrons with a U may settle in several states, and this is the lowest that a search found in this cell."]}, "run_times": {"this_property": ["Our DFT code, r²SCAN+U single point with density of states (36 atoms, 100 k-points, 576-point k-mesh for the density of states, spin-polarised): 14 min on 16 vCPUs (AMD EPYC)."]}}